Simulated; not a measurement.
{"formula": "YRh2PdGa4", "space_group": "R-3m", "property": "relaxed structure and formation energy", "method": {"name": "r²SCAN", "program": "dft", "known_error": "On alloys and other crystals with few anions or none in our tests, it missed measured formation enthalpies by 0.05 eV per atom and volumes by 1.5% on average. Its competing phases and elements may have used any of our builds. Put on one zero, their energies agreed within 0.13 meV per atom in nine of ten, but about one magnetic run in fifty ended in another state."}, "notes": ["A learned potential took the relaxation's first steps, and DFT finished it. No distortion of lower symmetry was looked for, except any that an order of spins or orbitals brings, so the crystal may be unstable against one.", "The hull is built from a list of measured and predicted phases of these elements, in the same method. Most of those were relaxed by a learned potential and then loosely by DFT, which in a few left the potential's cell as it was.", "In our tests the cohesive energies of 22 transition metals missed by 0.4 eV per atom on average, and a compound carries its elements' errors in proportion.", "The states at the Fermi level are averaged over about 0.1 eV.", "A label such as Ga1 counts that element's sites, in the structure's order.", "The formation energy is relative to hcp Y (ferromagnetic in r²SCAN, unlike the real metal; the moments lower that metal by about 40 meV per Y atom), fcc Rh, fcc Pd (ferromagnetic in r²SCAN, unlike the real metal; the moments lower that metal by about 10 meV per Pd atom) and α-Ga.", "Our list of phases has no other structure of this formula, so none was compared."], "structure": {"cell": {"a": 4.217, "c": 25.799}, "sites": [["Y", "3a", 0, 0, 0], ["Rh", "6c", 0, 0, 0.2322], ["Pd", "3b", 0, 0, 0.5], ["Ga", "6c", 0, 0, 0.1289], ["Ga", "6c", 0, 0, 0.399]], "relaxed_in": "r²SCAN", "before_relaxation": {"source": "a calculated one from the Alexandria database", "space_group": "R-3m", "cell": {"a": 4.266, "c": 25.745}, "sites": [["Y", "3a", 0, 0, 0], ["Rh", "6c", 0, 0, 0.2343], ["Pd", "3b", 0, 0, 0.5], ["Ga", "6c", 0, 0, 0.1289], ["Ga", "6c", 0, 0, 0.3977]]}}, "values": {"formation_energy_eV_per_atom": -0.705, "energy_above_hull_meV_per_atom": 98, "cohesive_energy_eV_per_atom": 4.51, "band_gap_eV": 0.0, "states_at_fermi_level_per_eV_per_atom": 0.43, "unenhanced_sommerfeld_coefficient_mJ_per_K2_per_mol_of_atoms": 1.0, "density_g_per_cm3": 8.53, "volume_Å3_per_atom": 16.55, "magnetic_order": "none", "dimensions_of_bonding": 3, "is_polar": false, "nearest_neighbours_Å": {"Rh–Ga": 2.54, "Pd–Ga": 2.6, "Y–Ga": 2.97}, "neighbours": {"Y": "8 Ga (6 at 2.97 and 2 at 3.33 Å)", "Rh": "7 Ga (3 at 2.54, 3 at 2.60 and 1 at 2.66 Å) and 3 Pd at 2.96 Å", "Pd": "8 Ga (2 at 2.60 and 6 at 2.62 Å) and 6 Rh at 2.96 Å", "Ga1": "4 Rh (3 at 2.54 and 1 at 2.66 Å), 3 Pd at 2.62 Å, 6 Ga (3 at 2.93 and 3 at 3.12 Å) and 1 Y at 3.33 Å", "Ga2": "3 Rh at 2.60 Å, 1 Pd at 2.60 Å, 3 Ga at 2.93 Å and 3 Y at 2.97 Å"}, "shortest_distances_of_other_pairs_Å": {"Y–Rh": 3.57}, "lowest_mixture_of_other_formulas": [{"formula": "Y2Rh3Ga5", "space_group": "Ibam", "share_of_atoms": 0.365, "formation_energy_eV_per_atom": -0.876, "structure_is_from": "OQMD"}, {"formula": "YPd6Ga4", "space_group": "P-6m2", "share_of_atoms": 0.229, "formation_energy_eV_per_atom": -0.785, "structure_is_from": "Alexandria"}, {"formula": "Y2Rh3Ga9", "space_group": "Cmcm", "share_of_atoms": 0.219, "formation_energy_eV_per_atom": -0.766, "structure_is_from": "the Materials Project"}, {"formula": "RhGa", "space_group": "Pm-3m", "share_of_atoms": 0.188, "formation_energy_eV_per_atom": -0.727, "structure_is_from": "the Materials Project"}], "energy_above_that_mixture_meV_per_atom": 98}, "notes_on_the_results": {"notes": ["No lower state came from starting with parallel or opposed spins."]}, "run_times": {"relaxation_and_ground_state": ["The learned potential PET-MAD, first guess at the structure, which DFT may not use (8 atoms): 10 s on 4 vCPUs (AMD EPYC).", "r²SCAN single point, 8 runs (8 atoms): from 12 s (100 k-points, spin-polarised) to 22 s (338 k-points, spin-polarised, light settings) on 4 vCPUs (Intel Xeon), summing to 2.3 min.", "r²SCAN single point, 4 runs (16 atoms, spin-polarised, light settings): from 10 s (169 k-points) to 26 s (196 k-points) on 16 vCPUs, summing to 67 s.", "r²SCAN relaxation (8 atoms, 392 k-points, 5 steps): 5 s on 16 vCPUs (AMD EPYC).", "r²SCAN single point with band energies (8 atoms, 392 k-points, bands at 208 k-points): 7 s on 16 vCPUs (AMD EPYC).", "Together these used 31 vCPU-minutes."]}}